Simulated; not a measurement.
{"material": "amorphous SiO₂/largely crystalline HfO₂ with an oxide layer of 75% Al and 25% Sr", "family": "dipole layers between amorphous silica and largely crystalline hafnia", "design": {"dopant": "Al", "codopant": "Sr", "share": 25}, "added_cations_1e14_per_cm2": {"Al": 5.44, "Sr": 1.81}, "method": "Learned potentials made this structure. NEP89 quenched the two films, and PET-MAD relaxed them, and then, with every mass set to 25 u, melted the middle of the stack at 5000 K, held it at 3200 K for 4.5 ps, cooled it to 1400 K in 9 ps and then to 100 K, and relaxed it. r²SCAN at 500 eV (PAW, Γ point, dipole correction) then relaxed it for up to 12 steps, towards 0.12 eV/Å. Atoms tagged 0 stayed where the potentials put them, and those tagged 2 moved as one body. The undoped stacks' and crystalline oxides' values were calculated beforehand in the DFT code, with the same PAW files. A threshold shift is the vacuum step of a blank, which is the same stack with a layer of HfO₂, less this stack's.", "check_against_measurements": "This method missed its check: for six elements, differences between mean shifts were 0.32 V off, where 0.25 was allowed and predicting no change gives 0.44. That supports a large change's direction, and not its size. The other quantities are unchecked. Measured with Al alone, in other stacks: +40 mV for each 10¹⁴/cm² (Suarez-Segovia et al., IEEE Electron Device Letters), and +0.12 V for 0.56 nm of its oxide (Zheng et al., IEEE Transactions on Electron Devices, 2022). Measured with Sr alone, in other stacks: the most negative of five caps of unknown dose (Kirsch et al., Applied Physics Letters, 2008), whose shifts were 0.25 to 0.6 V in size (Sivasubramani et al., VLSI Symposium 2007).", "limits": "There is no silicon channel, gate metal or fixed charge, and the layer was put at the interface by hand. The potentials have no explicit long-range electrostatics. PET-MAD's energies favour large dipoles more than r²SCAN's do, so it probably exaggerates differences between layers. The slab's free faces can set its gap. The melt's height is fixed by an assumed volume for each oxide, which the added thickness mostly repeats.", "note": "This is one small glass. Its step scatters from glass to glass by 0.6 to 1.2 V, depending on the layer, so only the mean of many is a prediction. A state's shares are as the DFT code divides it among the atoms, and another division would give other shares.", "zero_of_the_shifts": "The blank only adds HfO₂ to HfO₂, which should shift nothing, yet its vacuum step lies 0.26 ± 0.05 V from that of the stack with no layer, for an unknown cause. So the zero of these shifts is unsure by about that much, and those from the blank were mostly more negative than the measured ones. This layer's mean shift is negative from the blank and positive from the stack with no layer, so the calculation doesn't show which way it moves a threshold.", "threshold_shift_of_all_cells_V": {"mean": -0.218, "standard_error": 0.081, "cells": 128, "mean_from_the_stack_with_no_layer": 0.046}, "r2SCAN": {"vacuum_step_hafnia_less_silica_eV": -1.269, "slab_gap_eV": 4.462, "highest_filled_state_shares": {"O": 0.95, "Si": 0.04, "Hf": 0.01, "Al": 0.0, "Sr": 0.01}, "lowest_empty_state_shares": {"O": 0.41, "Si": 0.0, "Hf": 0.59, "Al": 0.01, "Sr": 0.0}, "threshold_shift_V": -0.408, "largest_force_left_eV_per_angstrom": 0.099, "dopants": {"Al": {"effective_coordination_number": 4.23, "oxygen_bond_angstrom": 1.776, "share_of_its_oxygens_on_Si": 0.15, "share_of_its_oxygens_on_Hf": 0.7}, "Sr": {"effective_coordination_number": 5.57, "oxygen_bond_angstrom": 2.537, "share_of_its_oxygens_on_Si": 0.64, "share_of_its_oxygens_on_Hf": 0.18}}, "Si_O_Si_bridges": 45, "oxygens_on_one_Si": 6, "O_O_bonds": 0}, "structure_from_the_learned_potentials": {"cell_angstrom": [10.5, 10.5, 29.0], "elements": "O O O O Si O O Si Si Si O O Si O O O O Si Si O O O O O Si Si O Si O O O O O Si Si Si O Si Si Si Si O O O O O O Si O O O O O O O O O O Si Si Si O O Si O O Si O O O Si O O O Hf O O Hf O O O Hf O O Hf O Hf Hf O O O O Hf Hf Hf O O O Hf Hf O O O O O O O Hf Hf Hf Hf O O Hf Hf O O O O Hf O O Hf Hf O Hf O Hf O O O Hf O O O O O O Hf O O O O O O O Al O Al Sr Sr O O O Al O Al Al O O O O Al", "tags": "0100101111100111011011101001101010000000011100100110101000010000011011102121121212222122211211122112222222111111122211111211211212121212222212111111111111111111111", "positions_angstrom": [[6.782, 2.084, 7.641], [9.117, 8.729, 10.725], [2.41, 1.189, 8.438], [6.141, 0.869, 5.402], [1.603, 8.491, 12.65], [6.708, 7.78, 6.67], [5.179, 7.349, 12.388], [10.454, 2.168, 10.771], [10.346, 4.93, 9.923], [6.488, 8.021, 11.738], [2.576, 3.053, 12.447], [4.824, 8.987, 5.522], [7.979, 6.825, 7.088], [5.701, 0.766, 12.689], [4.431, 6.244, 10.087], [1.1, 4.755, 11.001], [10.348, 5.186, 8.323], [2.425, 0.45, 9.922], [8.566, 7.38, 10.008], [9.706, 1.882, 8.044], [1.376, 1.551, 10.512], [7.705, 8.263, 12.797], [9.451, 6.118, 10.503], [5.014, 4.557, 7.838], [5.347, 0.342, 11.166], [10.426, 5.354, 6.708], [1.465, 5.712, 6.256], [1.17, 3.929, 12.428], [2.108, 9.414, 9.479], [2.702, 5.34, 8.534], [9.725, 3.44, 10.077], [10.083, 3.88, 6.151], [0.024, 2.666, 12.344], [9.359, 0.531, 8.878], [7.016, 2.098, 6.028], [4.957, 0.007, 6.13], [5.346, 5.989, 5.58], [6.513, 0.741, 8.498], [1.21, 9.049, 8.162], [5.143, 7.518, 6.19], [9.977, 2.309, 6.497], [7.07, 7.085, 10.545], [9.364, 10.294, 13.045], [0.796, 4.693, 13.745], [9.336, 6.486, 6.212], [7.905, 10.429, 8.517], [3.814, 0.565, 10.732], [2.366, 6.455, 7.407], [0.948, 1.643, 6.162], [5.921, 9.35, 10.992], [6.19, 1.19, 10.034], [7.331, 5.355, 7.277], [1.766, 9.976, 12.127], [8.602, 1.874, 5.688], [4.082, 3.696, 10.253], [1.222, 7.476, 7.952], [6.362, 3.542, 5.628], [3.753, 7.246, 7.053], [2.174, 0.802, 6.842], [3.929, 6.663, 11.602], [5.979, 4.816, 6.558], [10.334, 9.829, 8.437], [5.356, 10.391, 7.727], [4.13, 4.898, 9.155], [1.809, 9.721, 6.814], [2.572, 7.509, 11.763], [3.962, 3.785, 11.901], [3.577, 0.885, 6.022], [9.365, 1.002, 10.444], [5.264, 3.284, 12.65], [9.22, 8.863, 12.394], [8.545, 7.534, 8.408], [7.609, 5.614, 21.772], [0.469, 6.046, 18.449], [2.357, 6.733, 22.069], [2.492, 6.848, 19.929], [9.32, 1.581, 16.206], [9.359, 1.482, 22.07], [4.071, 9.72, 17.968], [7.607, 8.14, 21.58], [0.148, 9.818, 18.755], [4.107, 4.15, 23.169], [4.099, 2.893, 21.586], [5.857, 8.106, 23.532], [2.357, 1.485, 22.07], [5.808, 4.217, 19.255], [5.859, 6.732, 22.064], [4.106, 9.399, 23.167], [2.36, 5.299, 23.598], [9.841, 8.689, 16.172], [5.831, 9.394, 19.789], [0.604, 8.14, 21.582], [7.513, 8.141, 19.441], [2.176, 0.279, 18.417], [3.952, 3.044, 19.366], [5.86, 5.298, 23.592], [0.605, 2.891, 21.588], [1.136, 0.422, 16.506], [5.747, 0.3, 18.393], [5.858, 1.482, 22.068], [9.358, 2.855, 23.54], [2.355, 8.107, 23.538], [5.857, 0.046, 23.595], [2.358, 0.048, 23.596], [4.107, 0.368, 21.776], [7.607, 2.89, 21.584], [9.326, 7.439, 19.899], [9.197, 5.485, 17.504], [7.561, 2.998, 19.281], [0.316, 3.401, 19.597], [4.058, 8.27, 19.451], [2.085, 5.812, 16.038], [7.416, 6.579, 18.018], [0.607, 9.395, 23.167], [7.608, 9.395, 23.165], [9.358, 0.045, 23.597], [9.084, 4.43, 19.383], [10.081, 6.084, 15.755], [5.886, 6.924, 19.994], [9.529, 10.234, 17.196], [1.878, 7.965, 17.562], [7.608, 0.365, 21.778], [0.999, 7.622, 15.786], [2.547, 5.746, 18.009], [9.357, 8.104, 23.535], [0.77, 7.97, 19.412], [2.253, 4.204, 19.474], [7.609, 4.148, 23.165], [5.771, 1.692, 19.876], [9.356, 5.298, 23.594], [2.633, 1.555, 19.989], [0.608, 4.147, 23.171], [2.365, 9.353, 19.833], [5.856, 2.858, 23.536], [4.383, 6.676, 18.054], [0.608, 0.364, 21.777], [0.61, 5.612, 21.778], [2.356, 2.857, 23.542], [9.36, 6.731, 22.065], [4.099, 8.142, 21.582], [7.691, 9.663, 18.058], [4.107, 5.616, 21.777], [9.236, 1.939, 19.909], [7.817, 3.975, 17.206], [3.883, 1.664, 17.779], [4.162, 1.903, 15.008], [5.45, 2.08, 13.895], [0.87, 1.997, 18.336], [7.764, 2.486, 16.258], [1.991, 0.806, 14.01], [8.139, 1.632, 12.674], [6.985, 2.298, 14.729], [1.978, 8.475, 14.277], [0.037, 7.932, 12.721], [0.489, 2.185, 16.63], [3.748, 4.113, 17.437], [0.856, 4.666, 15.484], [3.462, 2.742, 16.347], [10.453, 3.91, 16.895], [3.632, 5.286, 12.374], [1.798, 2.941, 15.652], [7.044, 1.691, 17.668], [5.868, 5.837, 18.576]]}, "structure_after_r2SCAN": {"cell_angstrom": [10.5, 10.5, 29.0], "elements": "O O O O Si O O Si Si Si O O Si O O O O Si Si O O O O O Si Si O Si O O O O O Si Si Si O Si Si Si Si O O O O O O Si O O O O O O O O O O Si Si Si O O Si O O Si O O O Si O O O Hf O O Hf O O O Hf O O Hf O Hf Hf O O O O Hf Hf Hf O O O Hf Hf O O O O O O O Hf Hf Hf Hf O O Hf Hf O O O O Hf O O Hf Hf O Hf O Hf O O O Hf O O O O O O Hf O O O O O O O Al O Al Sr Sr O O O Al O Al Al O O O O Al", "tags": "0100101111100111011011101001101010000000011100100110101000010000011011102121121212222122211211122112222222111111122211111211211212121212222212111111111111111111111", "positions_angstrom": [[6.782, 2.084, 7.641], [9.126, 8.745, 10.728], [2.41, 1.189, 8.438], [6.141, 0.869, 5.402], [1.61, 8.677, 12.462], [6.708, 7.78, 6.67], [5.181, 7.298, 12.399], [10.381, 2.223, 10.723], [10.239, 4.934, 9.9], [6.45, 8.051, 11.752], [2.462, 3.141, 12.445], [4.824, 8.987, 5.522], [7.979, 6.825, 7.088], [5.647, 0.859, 12.652], [4.458, 6.247, 10.074], [1.024, 4.737, 10.909], [10.348, 5.186, 8.323], [2.328, 0.455, 9.982], [8.536, 7.415, 10.006], [9.706, 1.882, 8.044], [1.324, 1.709, 10.401], [7.689, 8.298, 12.789], [9.378, 6.132, 10.507], [5.014, 4.557, 7.838], [5.279, 0.385, 11.152], [10.426, 5.354, 6.708], [1.465, 5.712, 6.256], [1.045, 3.989, 12.369], [2.136, 9.413, 9.439], [2.702, 5.34, 8.534], [9.551, 3.473, 10.088], [10.083, 3.88, 6.151], [-0.042, 2.679, 12.312], [9.359, 0.531, 8.878], [7.016, 2.098, 6.028], [4.957, 0.007, 6.13], [5.346, 5.989, 5.58], [6.513, 0.741, 8.498], [1.21, 9.049, 8.162], [5.143, 7.518, 6.19], [9.977, 2.309, 6.497], [7.03, 7.173, 10.522], [9.329, 10.352, 13.022], [0.553, 4.86, 13.571], [9.336, 6.486, 6.212], [7.905, 10.429, 8.517], [3.757, 0.65, 10.744], [2.366, 6.455, 7.407], [0.948, 1.643, 6.162], [5.808, 9.368, 11.056], [6.178, 1.18, 10.031], [7.331, 5.355, 7.277], [1.629, 10.128, 11.782], [8.602, 1.874, 5.688], [3.982, 3.706, 10.229], [1.222, 7.476, 7.952], [6.362, 3.542, 5.628], [3.753, 7.246, 7.053], [2.174, 0.802, 6.842], [3.915, 6.717, 11.558], [5.979, 4.816, 6.558], [10.334, 9.829, 8.437], [5.356, 10.391, 7.727], [4.13, 4.898, 9.155], [1.809, 9.721, 6.814], [2.626, 7.682, 11.667], [3.827, 3.865, 11.854], [3.577, 0.885, 6.022], [9.346, 1.002, 10.439], [5.164, 3.419, 12.556], [9.195, 8.913, 12.387], [8.545, 7.534, 8.408], [7.435, 5.919, 21.45], [0.32, 6.256, 18.237], [2.183, 7.038, 21.747], [2.336, 7.132, 19.606], [9.19, 1.864, 15.924], [9.185, 1.786, 21.748], [3.894, 9.989, 17.659], [7.433, 8.445, 21.258], [-0.048, 10.052, 18.421], [3.933, 4.454, 22.847], [3.925, 3.198, 21.264], [5.684, 8.41, 23.21], [2.183, 1.789, 21.748], [5.637, 4.517, 18.952], [5.686, 7.036, 21.742], [3.933, 9.703, 22.844], [2.186, 5.604, 23.276], [9.684, 8.928, 15.829], [5.662, 9.696, 19.473], [0.43, 8.444, 21.26], [7.326, 8.44, 19.115], [2.009, 0.549, 18.134], [3.802, 3.321, 19.073], [5.687, 5.602, 23.27], [0.432, 3.195, 21.265], [0.974, 0.682, 16.226], [5.576, 0.587, 18.077], [5.685, 1.787, 21.746], [9.184, 3.159, 23.218], [2.181, 8.411, 23.216], [5.684, 0.351, 23.273], [2.185, 0.353, 23.274], [3.933, 0.672, 21.454], [7.433, 3.194, 21.262], [9.133, 7.702, 19.537], [8.998, 5.797, 17.291], [7.395, 3.29, 19.019], [0.15, 3.736, 19.242], [3.89, 8.556, 19.136], [1.915, 6.074, 15.725], [7.212, 6.875, 17.7], [0.434, 9.7, 22.845], [7.434, 9.699, 22.843], [9.185, 0.349, 23.275], [8.873, 4.746, 19.137], [9.907, 6.31, 15.542], [5.705, 7.224, 19.671], [9.369, 10.472, 16.854], [1.631, 8.191, 17.219], [7.435, 0.67, 21.456], [0.836, 7.869, 15.423], [2.378, 6.012, 17.707], [9.183, 8.408, 23.213], [0.588, 8.227, 19.093], [2.104, 4.47, 19.172], [7.436, 4.453, 22.843], [5.604, 1.975, 19.573], [9.183, 5.602, 23.272], [2.502, 1.818, 19.684], [0.435, 4.451, 22.849], [2.176, 9.608, 19.513], [5.683, 3.162, 23.214], [4.198, 6.966, 17.744], [0.435, 0.668, 21.455], [0.436, 5.917, 21.456], [2.183, 3.162, 23.22], [9.186, 7.036, 21.743], [3.925, 8.447, 21.26], [7.517, 9.929, 17.711], [3.933, 5.921, 21.455], [9.071, 2.248, 19.59], [7.687, 4.274, 16.916], [3.739, 1.936, 17.5], [3.992, 2.065, 14.807], [5.338, 2.209, 13.772], [0.703, 2.22, 18.097], [7.648, 2.767, 16.033], [1.828, 0.964, 13.821], [8.05, 1.684, 12.579], [6.87, 2.492, 14.536], [2.003, 8.851, 14.061], [0.071, 8.034, 12.732], [0.342, 2.434, 16.403], [3.594, 4.389, 17.133], [0.656, 4.909, 15.307], [3.301, 3.002, 16.084], [10.343, 4.167, 16.788], [3.451, 5.371, 12.299], [1.632, 3.197, 15.423], [6.903, 1.98, 17.412], [5.675, 6.126, 18.26]]}, "run_times": ["melt and quench of 2 cells with the learned potential PET-MAD, 64 runs (163 atoms): 3,071 to 5,896 s each on 4 vCPUs (AMD EPYC, Intel Xeon).", "r²SCAN relaxation, 128 runs (163 atoms): 116 to 960 s each on 16 vCPUs (AMD EPYC, Intel Xeon).", "HSE06 single point, 4 runs (163 atoms): 497 to 855 s each on 16 vCPUs (AMD EPYC, Intel Xeon)."]}